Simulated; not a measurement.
{"formula": "Sn0.881Si0.119O2", "space_group": "P4_2/mnm", "property": "random alloy", "of": {"alloy": "Sn1-xSixO2", "x": 0.119}, "method": {"name": "r²SCAN on a special quasirandom cell of 126 atoms, at 0 K and without the entropy of mixing; the gap is HSE06's without spin–orbit coupling, self-consistent on one k-point, plus what a dense mesh adds in the end members, and with degenerate band edges averaged", "program": "The DFT code, and icet 4.0 for the arrangement", "known_error": "In our tests on 31 oxides and halides of Zn, Cd, Ga, In, Ge, Sn or Sb, HSE06's gap was nearly always narrower than the measured one, by 0.55 eV on average; in 15 alloys, mostly of tetrahedral semiconductors, its bowing was 0.2 eV off on average."}, "notes": ["In our tests two codes' mixing energies differed by up to 1.3 meV per atom, which here would be 0.04 eV in the interaction parameter.", "The distances are means over each shared site's 6 nearest atoms.", "Our list of phases has no other structure of this formula, so none was compared."], "values": {"band_gap_eV": 2.89, "band_gap_with_spin_orbit_eV": 2.9, "gap_type": "direct", "valence_top_at": "Γ", "conduction_bottom_at": "Γ", "bowing_at_this_x_eV": 4.99, "end_members_gaps_in_this_structure_eV": {"SnO2": 2.84, "SiO2": 7.66}, "mixing_energy_meV_per_atom": 46.9, "interaction_parameter_eV_per_shared_site": 1.342, "formation_energy_eV_per_atom": -1.942, "density_g_per_cm3": 6.71, "volume_Å3_per_atom": 11.54, "volume_above_vegards_law_percent": 0.3, "mean_nearest_neighbour_distances_Å": {"Sn–O": 2.06, "Si–O": 1.85}}, "structure": {"cell": {"a": 4.699, "c": 3.137}, "sites": [[{"Sn": 0.881, "Si": 0.119}, "2a", 0, 0, 0], ["O", "4f", 0.3065, 0.3065, 0]], "relaxed_in": "r²SCAN", "starting_structure": "one between the relaxed SnO2 and SiO2, both begun in the structure of SnO2, which is a measured one from the Crystallography Open Database"}, "ground_state": {"method": "r²SCAN", "program": "dft", "energy_above_hull_meV_per_atom": 64}, "notes_on_the_results": {"notes": ["Among measured and predicted phases the hull is of SnO2 (P4_2/mnm) and SiO2 (P3_221), and lies 17 meV per atom below the end members in this structure, from which the mixing energy is taken.", "The structure is the supercell's average, in SnO2's symmetry, and the atoms lie up to 0.28 Å from its sites. A learned potential took the relaxation's first steps, and DFT finished it.", "The formation energy is relative to diamond Si, grey Sn and O₂ molecules."]}, "run_times": {"this_property": ["r²SCAN single point, 7 runs (6 atoms): from 4 s (72 k-points) to 11 s (168 k-points) on 4 vCPUs, summing to 48 s.", "r²SCAN relaxation, 2 runs (6 atoms, 5 steps): 5 s (175 k-points) and 6 s (180 k-points) on 4 vCPUs.", "r²SCAN relaxation (126 atoms, 2×2×2 k-mesh, 5 steps): 95 s on 16 vCPUs (AMD EPYC).", "r²SCAN single point with band energies, 6 runs (6 atoms): from 4 s (175 k-points, bands at 3 k-points) to 9 s (175 k-points, bands at 93 k-points) on 4 vCPUs, summing to 33 s.", "r²SCAN single point with band energies (126 atoms, 1 k-point, bands at 1 k-point): 28 s on 16 vCPUs (AMD EPYC).", "r²SCAN+SOC single point with band energies, 3 runs (6 atoms): from 6 s (72 k-points, bands at 9 k-points) to 13 s (21 k-points, bands at 1 k-point) on 4 vCPUs, summing to 29 s.", "The learned potential PET-MAD, first guess at the structure, which DFT may not use (6 atoms): 26 s on 4 vCPUs (AMD EPYC).", "The learned potential PET-MAD, relaxations of the shaken end members, with the choice of their supercell (126 atoms): 46 s on 4 vCPUs (AMD EPYC).", "HSE06 single point with band energies, 4 runs (6 atoms, bands at 1 k-point): from 8 s to 12 s (both of those: 21 k-points) on 16 vCPUs (AMD EPYC), summing to 41 s.", "icet and the learned potential PET-MAD, search for a special quasirandom structure, and its relaxation to start DFT from (126 atoms): 1.9 min on 4 vCPUs (AMD EPYC).", "HSE06 single point with unfolded bands (126 atoms, 1 k-point, bands at 1 k-point): 23 min on 16 vCPUs (AMD EPYC).", "Together these used 7.2 vCPU-hours.", "Of these, the runs added for a random alloy's supercell (methods run: r²SCAN, a learned potential, HSE06, r²SCAN+SOC) used 7.1 vCPU-hours.", "A calculation may also rest on runs that weren't added for it.", "Its runs, timed or not, include those on its pure end members."]}}